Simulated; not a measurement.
{"formula": "CdF2", "space_group": "Fm-3m", "property": "the optical frequencies, with the atoms that move in each", "method": {"name": "lattice dynamics at Γ, starting from the crystal as relaxed in rev-vdW-DF2", "program": "VASP 6.6.1", "run_in": "rev-vdW-DF2", "as_run": ["VASP calculated the vibrations at Γ from displacements in rev-vdW-DF2, for the relaxed crystal."], "in_general": "The harmonic frequencies at the zone centre of the primitive cell are calculated in the ground state's own method and magnetic order, for a metal or an insulator. They leave out the longitudinal shift, anharmonicity and the rest of the zone, so they can't show that a crystal is stable. Against 15 or more crystals' measurements, r²SCAN's and HSE06's highest frequency was typically 2 or 3% off, more if soft. Our DFT code gives the force constants, or VASP the forces on displaced atoms, from which our own scripts take them. The scripts impose the crystal's symmetry and the acoustic sum rule, and find the modes."}, "notes": ["VASP calculated the vibrations at Γ from displacements in rev-vdW-DF2, for the relaxed crystal."], "structure": {"cell": {"a": 5.425}, "sites": [["Cd", "4a", 0, 0, 0], ["F", "8c", 0.25, 0.25, 0.25]], "relaxed_in": "rev-vdW-DF2", "starting_structure": "a measured one from the Crystallography Open Database"}, "values": {"lowest_optical_vibration_at_Γ_in_cm⁻¹": 212, "highest_vibration_at_Γ_without_the_longitudinal_shift_in_cm⁻¹": 300}, "notes_on_the_results": {"notes": ["Optical vibrations at Γ in cm⁻¹, each with the element that has the largest share of its kinetic energy: 212 (×3, 75% F), 300 (×3, 100% F). In a polar crystal these are the transverse frequencies.", "Each element's frequency in cm⁻¹, if one of its atoms moved in every primitive cell, all in step, with the other atoms held, as a root mean square over sites and directions: Cd 107 and F 249. That leaves out the forces between an atom and its own copies, the nearest 3.8 Å away, so an atom that moved alone could be far faster. The root mean square of all the frequencies at Γ, with the three acoustic ones as zero, is 212 cm⁻¹."]}, "run_times": {"this_calculation": ["VASP, rev-vdW-DF2 forces in one displaced cell for Γ phonons, 2 runs (3 atoms, 6×6×6 k-mesh): 15 to 21 s each on 16 vCPUs (AMD EPYC)."]}}